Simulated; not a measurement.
{"formula": "CH4N4O2", "space_group": "Fdd2", "property": "spin–orbit splittings at the band edges", "method": {"name": "r²SCAN with spin–orbit coupling", "program": "dft", "known_error": "In our tests on 11 semiconductors with no atom heavier than tellurium, r²SCAN's split-off energies were typically 5% under the measured ones (in Carrier and Wei, arXiv:cond-mat/0403409), while its gaps are usually too narrow, and its spin splittings have had only one test against measurement (Sakano et al., arXiv:1205.3005)."}, "notes": ["The bands, and so the gap, were made self-consistent with spin–orbit coupling, with no atom moved.", "Coordinates of k are in the reciprocal axes of the conventional cell.", "The remaining notes are on the crystal's structure and ground state.", "In a crystal of molecules, the gap in r²SCAN+rVV10 was typically 35 to 45% narrower than by G₀W₀ in our tests."], "structure": {"cell": {"a": 17.434, "b": 24.786, "c": 3.402}, "sites": [["C", "16b", 0.0502, 0.1326, 0], ["H", "16b", 0.0121, 0.3021, 0.6625], ["H", "16b", 0.0115, 0.0578, 0.1446], ["H", "16b", 0.0531, 0.3652, 0.7758], ["H", "16b", 0.0989, 0.0591, 0.8966], ["O", "16b", 0.0729, 0.2409, 0.9751], ["O", "16b", 0.0726, 0.4767, 0.8991], ["N", "16b", 0.0108, 0.3428, 0.6474], ["N", "16b", 0.053, 0.0791, 0.004], ["N", "16b", 0.1131, 0.1557, 0.8292], ["N", "16b", 0.1198, 0.209, 0.8197]], "relaxed_in": "r²SCAN+rVV10", "starting_structure": "a measured one from the Crystallography Open Database"}, "values": {"r²SCAN_gap_without_the_coupling_eV": 3.41, "r²SCAN_gap_with_the_coupling_eV": 3.41, "valence_top_at": "Γ", "conduction_bottom_at": "near k = (0.01, 0.01, 0.47)", "valence_spin_splitting_meV": 0, "valence_spin_splitting_coefficient_α_eV_Å": "under 0.05", "conduction_spin_splitting_meV": 0}, "ground_state": {"method": "r²SCAN+rVV10", "program": "dft", "energy_above_hull_meV_per_atom": 365, "magnetic_order": "none"}, "notes_on_the_results": {"notes": ["Without the coupling, neither edge is a threefold level that lies clear of the other bands, so no split-off energy is given.", "Spins at the valence edge: the band's two branches lie within 1 meV of each other. Near Γ they have no splitting that is linear in k, or one with a coefficient under 0.05 eV Å.", "Spins at the conduction edge: the band's two branches lie within 1 meV of each other. The edge is a valley away from the k-points at which time reversal makes them meet, so it has no linear coefficient.", "The remaining notes are on the crystal's structure and ground state.", "Its volume ends 6% smaller than in the measured structure from which it began. The calculation leaves out thermal and zero-point expansion."]}, "run_times": {"this_property": ["r²SCAN single point (44 atoms, 40 k-points): 34 s on 4 vCPUs (Intel Xeon).", "r²SCAN single point (44 atoms, 135 k-points): 12 s on 16 vCPUs (AMD EPYC).", "r²SCAN single point with band energies, 2 runs (44 atoms, 40 k-points): 14 s (bands at 10 k-points) and 25 s (bands at 45 k-points) on 16 vCPUs (Intel Xeon).", "r²SCAN+SOC single point with band energies (44 atoms, 40 k-points, with a search for the band edges over many further k-points): 2.1 min on 16 vCPUs (Intel Xeon).", "Together these used 50 vCPU-minutes."]}}